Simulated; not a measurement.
{"formula": "C14H28N12O10", "space_group": "P-1", "property": "relaxed structure and formation energy", "method": {"name": "r²SCAN+rVV10", "program": "dft", "known_error": "On molecular and organic crystals with hydrogen in our tests, none with a Hubbard U, it put 14 formation energies 0.1 eV per atom below their measured enthalpies, and made volumes 5% too small, on average. Its competing phases and elements may have used any of our builds. Put on one zero, their energies agreed within 0.13 meV per atom in nine of ten, but about one magnetic run in fifty ended in another state."}, "notes": ["The hull is built from a list of measured and predicted phases of these elements, in the same method. Most of those were relaxed by a learned potential and then loosely by DFT, which in a few left the potential's cell as it was.", "The formation energy leaves out zero-point energy, which matters with so much hydrogen, and in our tests those of compounds rich in N–H bonds lay 0.06 to 0.19 eV per atom below their measured enthalpies.", "The cohesive energy is relative to free atoms, and not to free molecules.", "An organic compound can lie far above the hull and still keep, since its bonds change only over high barriers.", "The groups are judged by their atoms' distances, and leave out bonds to metals.", "A label such as C1 counts that element's sites, in the structure's order.", "The formation energy is relative to graphite, H₂ molecules, O₂ molecules and N₂ molecules.", "Our list of phases has no other structure of this formula, so none was compared.", "In a crystal of molecules, the gap in r²SCAN+rVV10 was typically 35 to 45% narrower than by G₀W₀ in our tests."], "structure": {"cell": {"a": 6.912, "b": 7.775, "c": 9.535, "alpha": 88.04, "beta": 84.09, "gamma": 91.72}, "sites": [["C", "2i", 0.0564, 0.3989, 0.3156], ["C", "2i", 0.0651, 0.0545, 0.7056], ["C", "2i", 0.0862, 0.4583, 0.4605], ["C", "2i", 0.2593, 0.0591, 0.8944], ["C", "2i", 0.2748, 0.643, 0.035], ["C", "2i", 0.3547, 0.9212, 0.6938], ["C", "2i", 0.4194, 0.5289, 0.9574], ["H", "2i", 0.0003, 0.185, 0.8937], ["H", "2i", 0.1046, 0.5986, 0.8388], ["H", "2i", 0.1302, 0.3457, 0.5194], ["H", "2i", 0.1316, 0.9301, 0.4413], ["H", "2i", 0.1914, 0.8297, 0.2775], ["H", "2i", 0.2147, 0.5461, 0.4464], ["H", "2i", 0.1824, 0.1843, 0.0762], ["H", "2i", 0.3386, 0.4181, 0.9228], ["H", "2i", 0.3606, 0.4227, 0.6574], ["H", "2i", 0.3987, 0.0762, 0.0739], ["H", "2i", 0.3917, 0.2057, 0.3317], ["H", "2i", 0.4731, 0.7871, 0.5246], ["H", "2i", 0.4807, 0.6003, 0.8612], ["H", "2i", 0.475, 0.6664, 0.2708], ["O", "2i", 0.0989, 0.5471, 0.7389], ["O", "2i", 0.1211, 0.6776, 0.9774], ["O", "2i", 0.1738, 0.3062, 0.2521], ["O", "2i", 0.3092, 0.7011, 0.151], ["O", "2i", 0.4559, 0.3349, 0.6443], ["N", "2i", 0.0966, 0.1077, 0.8365], ["N", "2i", 0.0989, 0.8994, 0.3426], ["N", "2i", 0.1933, 0.9605, 0.6317], ["N", "2i", 0.2791, 0.1076, 0.0236], ["N", "2i", 0.3915, 0.9662, 0.8243], ["N", "2i", 0.4878, 0.8292, 0.6227]], "relaxed_in": "r²SCAN+rVV10", "before_relaxation": {"source": "a measured one from the Crystallography Open Database", "space_group": "P-1", "cell": {"a": 7.119, "b": 8.165, "c": 9.559, "alpha": 88.01, "beta": 84.65, "gamma": 88.09}, "sites": [["C", "2i", 0.0535, 0.393, 0.3191], ["C", "2i", 0.0635, 0.0588, 0.7069], ["C", "2i", 0.0839, 0.4567, 0.4612], ["C", "2i", 0.255, 0.0635, 0.8953], ["C", "2i", 0.2771, 0.6435, 0.0324], ["C", "2i", 0.3512, 0.9271, 0.6963], ["C", "2i", 0.4192, 0.5292, 0.9577], ["H", "2i", 0.0106, 0.1721, 0.884], ["H", "2i", 0.115, 0.607, 0.829], ["H", "2i", 0.1233, 0.3651, 0.52], ["H", "2i", 0.1226, 0.9242, 0.4228], ["H", "2i", 0.1778, 0.8356, 0.2909], ["H", "2i", 0.1871, 0.5321, 0.4491], ["H", "2i", 0.1877, 0.1723, 0.0664], ["H", "2i", 0.3543, 0.4341, 0.931], ["H", "2i", 0.374, 0.409, 0.647], ["H", "2i", 0.375, 0.0849, 0.0632], ["H", "2i", 0.4152, 0.1912, 0.3365], ["H", "2i", 0.4653, 0.8041, 0.5439], ["H", "2i", 0.4717, 0.5841, 0.872], ["H", "2i", 0.476, 0.667, 0.288], ["O", "2i", 0.1003, 0.5539, 0.735], ["O", "2i", 0.1274, 0.682, 0.9734], ["O", "2i", 0.1682, 0.2996, 0.259], ["O", "2i", 0.3071, 0.6984, 0.1481], ["O", "2i", 0.4657, 0.3339, 0.6378], ["N", "2i", 0.0936, 0.1105, 0.8384], ["N", "2i", 0.0975, 0.895, 0.3411], ["N", "2i", 0.1919, 0.967, 0.6333], ["N", "2i", 0.2749, 0.1126, 0.0232], ["N", "2i", 0.3879, 0.9713, 0.8267], ["N", "2i", 0.4823, 0.8361, 0.6265]]}}, "values": {"formation_energy_eV_per_atom": -0.542, "energy_above_hull_meV_per_atom": 69, "cohesive_energy_eV_per_atom": 4.59, "band_gap_eV": 4.71, "gap_is_direct": false, "least_direct_gap_eV": 4.74, "density_g_per_cm3": 1.71, "volume_Å3_per_atom": 7.95, "magnetic_order": "none", "covalent_groups_of_non_metals_per_formula_unit": {"C4H6O4": 1, "C3H7N6": 2, "C4H4O4": 1, "H2O": 2}, "dimensions_of_bonding": 0, "is_polar": false, "nearest_neighbours_Å": {"H–O": 0.97, "H–N": 1.01, "C–H": 1.09, "C–O": 1.23, "C–N": 1.32}, "neighbours": {"C1 and C5": "2 O at 1.23 to 1.31 Å (122 to 123° apart) and 1 C at 1.50 to 1.51 Å", "C2, C4 and C6": "3 N at 1.32 to 1.36 Å", "C3 and C7": "2 H at 1.09 to 1.10 Å (106° apart) and 2 C at 1.50 to 1.52 Å (C–C–C 114 to 116°)", "H1, H7, H11 and H12": "1 N at 1.01 to 1.04 Å, facing 1 O at 1.81 to 1.95 Å (N–H···O 135 to 171°)", "H2": "1 O at 1.05 Å, facing 1 O at 1.49 Å (O–H···O 177°)", "H3, H6, H8 and H13": "1 C at 1.09 to 1.10 Å", "H4 and H10": "1 N at 1.03 Å, facing 1 N at 1.86 to 1.93 Å (N–H···N 174 to 175°)", "H5": "1 N at 1.02 Å, facing 1 O at 1.75 Å (N–H···O 169°)", "H9": "1 O at 0.97 Å, facing 1 O at 2.16 Å (O–H···O 159°)", "H14": "1 O at 0.98 Å, facing 1 O at 1.72 Å (O–H···O 164°)", "O1": "1 H at 1.05 Å and 1 C at 1.31 Å", "O2, O3 and O4": "1 C at 1.23 to 1.28 Å", "O5": "2 H at 0.97 and 0.98 Å (106° apart)", "N1": "1 H at 1.04 Å and 2 C at 1.36 Å (C–N–C 120°)", "N2, N4 and N6": "2 H at 1.01 to 1.03 Å (116 to 121° apart) and 1 C at 1.32 to 1.33 Å", "N3 and N5": "2 C at 1.32 to 1.35 Å (116° apart)"}, "lowest_mixture_of_other_formulas": [{"formula": "NH4CH2O2N", "space_group": "Ibam", "share_of_atoms": 0.731, "formation_energy_eV_per_atom": -0.731, "structure_is_from": "the Materials Project"}, {"formula": "C", "share_of_atoms": 0.144}, {"formula": "NH4HCO3", "space_group": "Pccn", "share_of_atoms": 0.078, "formation_energy_eV_per_atom": -0.965, "structure_is_from": "the Materials Project"}, {"formula": "N2", "space_group": "P4_2/mnm", "share_of_atoms": 0.047, "formation_energy_eV_per_atom": -0.047, "structure_is_from": "the Materials Project"}], "energy_above_that_mixture_meV_per_atom": 69}, "measured": ["Measured at an unlisted temperature: a = 7.119 Å, b = 8.165 Å, c = 9.559 Å, α = 88.01°, β = 84.65° and γ = 88.09° (Froschauer and Weil, Acta Crystallographica E, 2012; COD 2235775). The relaxed volume is 7.9% smaller. In the measured cell, the relaxed fractional coordinates put every atom but H within 0.10 Å of its measured place, and every H within 0.24 Å. A measured place of H is often rough, above all where it was found with X-rays, which hardly see H and put it too near the atom that it is bonded to."], "notes_on_the_results": {"notes": ["DFT reaches this structure both by itself and after a learned potential has taken the relaxation's first steps. No distortion of lower symmetry was looked for, except any that an order of spins or orbitals brings, so the crystal may be unstable against one.", "Its volume ends 8% smaller than in the measured structure from which it began. The calculation leaves out thermal and zero-point expansion.", "The strongest bonds, judged by their lengths, form separate C₃H₇N₆, C₄H₆O₄, C₄H₄O₄ and H₂O groups, and the shortest contact between those is H–O at 1.49 Å. Between atoms other than H it is O–O at 2.54 Å.", "No moments survive from a start with parallel spins.", "The band gap is indirect, from a point near k = (0.19, −0.33, 0.04) to Γ. The least direct gap lies at Γ. Here k is in the reciprocal axes of the conventional cell."]}, "run_times": {"relaxation_and_ground_state": ["The learned potential PET-MAD, first guess at the structure, which DFT may not use (64 atoms): 33 s on 4 vCPUs (Intel Xeon).", "r²SCAN+rVV10 single point, 2 runs (64 atoms, 24 k-points, spin-polarised): 18 to 22 s each on 16 vCPUs (AMD EPYC).", "r²SCAN+rVV10 relaxation, 5 runs (64 atoms): from 11 s (24 k-points, 2 steps) to 38 s (24 k-points, 14 steps) on 16 vCPUs (AMD EPYC), summing to 1.9 min.", "r²SCAN+rVV10 single point with band energies, 2 runs (64 atoms, 24 k-points): 11 s (bands at 22 k-points) and 31 s (bands at 107 k-points) on 16 vCPUs (AMD EPYC).", "Together these used 55 vCPU-minutes."]}}